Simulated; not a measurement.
{"formula": "V4WMo3", "space_group": "Pmmm", "property": "relaxed structure and formation energy", "method": {"name": "r²SCAN", "program": "dft", "known_error": "On alloys and other crystals with few anions or none in our tests, it missed measured formation enthalpies by 0.05 eV per atom and volumes by 1.5% on average. Its competing phases and elements may have used any of our builds. Put on one zero, their energies agreed within 0.13 meV per atom in nine of ten, but about one magnetic run in fifty ended in another state."}, "notes": ["A learned potential took the relaxation's first steps, and DFT finished it. No distortion of lower symmetry was looked for, except any that an order of spins or orbitals brings, so the crystal may be unstable against one.", "The values with spin–orbit coupling rest on a further run, with no atom moved. All the others leave it out.", "The hull is built from a list of measured and predicted phases of these elements, in the same method. Most of those were relaxed by a learned potential and then loosely by DFT, which in a few left the potential's cell as it was.", "In our tests the cohesive energies of 22 transition metals missed by 0.4 eV per atom on average, and a compound carries its elements' errors in proportion.", "The states at the Fermi level are averaged over about 0.1 eV.", "A label such as V1 counts that element's sites, in the structure's order.", "The formation energy is relative to bcc V, bcc W and bcc Mo.", "Our list of phases has no other structure of this formula, so none was compared."], "values": {"formation_energy_eV_per_atom": -0.118, "energy_above_hull_meV_per_atom": 3, "cohesive_energy_eV_per_atom": 5.56, "band_gap_eV": 0.0, "states_at_fermi_level_per_eV_per_atom": 0.65, "unenhanced_sommerfeld_coefficient_mJ_per_K2_per_mol_of_atoms": 1.54, "density_g_per_cm3": 9.79, "volume_Å3_per_atom": 14.32, "magnetic_order": "none", "formation_energy_with_spin_orbit_eV_per_atom": -0.115, "band_gap_with_spin_orbit_eV": 0.0, "states_at_fermi_level_with_spin_orbit_per_eV_per_atom": 0.65, "dimensions_of_bonding": 3, "is_polar": false, "nearest_neighbours_Å": {"V–Mo": 2.64, "V–W": 2.65}, "neighbours": {"V1": "4 Mo at 2.64 Å, 4 W at 2.65 Å and 6 V (2 at 3.06 and 4 at 3.07 Å)", "V2": "8 Mo at 2.65 Å and 6 V (4 at 3.05 and 2 at 3.06 Å)", "V3": "6 Mo (2 at 2.64 and 4 at 2.65 Å), 2 W at 2.66 Å and 6 V (2 at 3.05, 2 at 3.06 and 2 at 3.07 Å)", "W": "8 V (4 at 2.65 and 4 at 2.66 Å), 4 Mo at 3.05 Å and 2 W at 3.06 Å", "Mo1": "8 V (4 at 2.64 and 4 at 2.65 Å) and 6 Mo at 3.06 Å", "Mo2": "8 V (2 at 2.64 and 6 at 2.65 Å), 2 W at 3.05 Å and 4 Mo at 3.06 Å"}, "lowest_mixture_of_other_formulas": [{"formula": "VMo", "space_group": "Pm-3m", "share_of_atoms": 0.5, "formation_energy_eV_per_atom": -0.13, "structure_is_from": "OQMD"}, {"formula": "V3Mo2", "space_group": "R-3m", "share_of_atoms": 0.312, "formation_energy_eV_per_atom": -0.121, "structure_is_by_analogy": true}, {"formula": "VW2", "space_group": "I4/mmm", "share_of_atoms": 0.188, "formation_energy_eV_per_atom": -0.096, "structure_is_from": "OQMD"}], "energy_above_that_mixture_meV_per_atom": 3}, "structure": {"cell": {"a": 3.062, "b": 4.326, "c": 8.646}, "sites": [["V", "1a", 0, 0, 0], ["V", "1c", 0, 0, 0.5], ["V", "2r", 0, 0.5, 0.2512], ["W", "1f", 0.5, 0.5, 0], ["Mo", "1h", 0.5, 0.5, 0.5], ["Mo", "2s", 0.5, 0, 0.2494]], "relaxed_in": "r²SCAN", "before_relaxation": {"source": "a calculated one from the Alexandria database", "space_group": "Pmmm", "cell": {"a": 3.07, "b": 4.354, "c": 8.705}, "sites": [["V", "1a", 0, 0, 0], ["V", "1c", 0, 0, 0.5], ["V", "2r", 0, 0.5, 0.251], ["W", "1f", 0.5, 0.5, 0], ["Mo", "1h", 0.5, 0.5, 0.5], ["Mo", "2s", 0.5, 0, 0.2497]]}}, "notes_on_the_results": {"notes": ["The relaxed crystal is itself among the listed phases, one from Alexandria.", "No lower state came from starting with parallel or opposed spins."]}, "run_times": {"relaxation_and_ground_state": ["The learned potential PET-OMat, first guess at the structure, which DFT may not use (8 atoms): 10 s on 4 vCPUs (AMD EPYC).", "r²SCAN single point, 10 runs (8 atoms): from 8 s (288 k-points, light settings) to 23 s (288 k-points, spin-polarised, light settings) on 4 vCPUs (AMD EPYC), summing to 2.4 min.", "r²SCAN single point, 2 runs (16 atoms, 144 k-points, spin-polarised, light settings): 14 to 15 s each on 16 vCPUs (AMD EPYC).", "r²SCAN relaxation (8 atoms, 324 k-points, 4 steps): 9 s on 16 vCPUs (AMD EPYC).", "r²SCAN single point with band energies (8 atoms, 420 k-points, bands at 336 k-points): 10 s on 16 vCPUs (AMD EPYC).", "r²SCAN single point with density of states (8 atoms, 216 k-points, 1,728-point k-mesh for the density of states): 11 s on 16 vCPUs (AMD EPYC).", "r²SCAN+SOC single point with density of states (8 atoms, 216 k-points, 1,728-point k-mesh for the density of states): 28 s on 16 vCPUs (AMD EPYC).", "Together these used 33 vCPU-minutes."]}}